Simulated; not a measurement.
{"formula": "Ni5Pt6Sn", "space_group": "Immm", "property": "relaxed structure and formation energy", "method": {"name": "r²SCAN", "program": "our DFT code", "known_error": "On magnetic metals in our tests, it missed measured formation enthalpies by 0.08 eV per atom and volumes by 2% on average. Its competing phases and elements may have used any of our builds. Put on one zero, their energies agreed within 0.13 meV per atom in nine of ten, but about one magnetic run in fifty ended in another state."}, "notes": ["A learned potential took the relaxation's first steps, and DFT finished it. No distortion of lower symmetry was looked for, except any that an order of spins or orbitals brings, so the crystal may be unstable against one.", "The values with spin–orbit coupling rest on a further run, with no atom moved and the spins started along c. All the others leave it out. In our tests on six compounds, our DFT code and VASP differed by 0.01 eV per atom on average in the coupling's effect on the formation energy.", "The hull is built from a list of measured and predicted phases of these elements, in the same method. Most of those were relaxed by a learned potential and then loosely by DFT, which in a few left the potential's cell as it was.", "In our tests the cohesive energies of 22 transition metals missed by 0.4 eV per atom on average, and a compound carries its elements' errors in proportion.", "The states at the Fermi level are averaged over about 0.1 eV.", "A label such as Ni1 counts that element's sites, in the structure's order.", "The formation energy is relative to ferromagnetic fcc Ni, fcc Pt and grey Sn.", "Our list of phases has no other structure of this formula, so none was compared.", "r²SCAN puts grey tin, the reference for Sn, about 0.1 eV per atom too far below white tin, the metal (against the real difference in Mehl et al., arXiv:2010.07168). So a metal's formation energy can be about 0.1 eV too high for each Sn atom, as our fit to measured intermetallics also finds, with a wide scatter. That changes its energy above the hull only where elemental Sn is a competing phase.", "r²SCAN can give a metal moments that are too large, or that the real one lacks, and can choose the wrong order."], "values": {"formation_energy_eV_per_atom": -0.184, "energy_above_hull_meV_per_atom": 27, "cohesive_energy_eV_per_atom": 5.23, "band_gap_eV": 0.0, "states_at_fermi_level_per_eV_per_atom": 0.92, "unenhanced_sommerfeld_coefficient_mJ_per_K2_per_mol_of_atoms": 2.17, "density_g_per_cm3": 15.85, "volume_Å3_per_atom": 13.82, "magnetic_order": "ferromagnetic", "kind_of_order_is_decided_in_this_method": true, "net_moment_μB_per_formula_unit": 5.76, "formation_energy_with_spin_orbit_eV_per_atom": -0.167, "band_gap_with_spin_orbit_eV": 0.0, "states_at_fermi_level_with_spin_orbit_per_eV_per_atom": 0.94, "dimensions_of_bonding": 3, "is_polar": false, "nearest_neighbours_Å": {"Ni–Pt": 2.58, "Pt–Sn": 2.72}, "neighbours": {"Ni1": "8 Pt (4 at 2.58 and 4 at 2.65 Å) and 4 Ni at 2.80 Å [cuboctahedron]", "Ni2": "8 Pt (2 at 2.58, 4 at 2.71 and 2 at 2.76 Å), 2 Ni at 2.72 Å and 2 Sn at 2.78 Å [cuboctahedron]", "Ni3": "8 Pt (2 at 2.61, 4 at 2.63 and 2 at 2.64 Å) and 4 Ni (2 at 2.72 and 2 at 2.80 Å) [cuboctahedron]", "Pt1": "6 Ni (2 at 2.58, 2 at 2.61 and 2 at 2.76 Å), 2 Sn at 2.76 Å and 4 Pt at 2.79 Å [cuboctahedron]", "Pt2": "7 Ni at 2.58 to 2.71 Å, 4 Pt (2 at 2.72 and 2 at 2.79 Å) and 1 Sn at 2.72 Å [cuboctahedron]", "Sn": "8 Pt (4 at 2.72 and 4 at 2.76 Å) and 4 Ni at 2.78 Å [cuboctahedron]"}, "shortest_distances_of_other_pairs_Å": {"Sn–Sn": 3.92}, "lowest_mixture_of_other_formulas": [{"formula": "NiPt", "space_group": "P4/mmm", "share_of_atoms": 0.833, "formation_energy_eV_per_atom": -0.132, "structure_is_from": "the Materials Project"}, {"formula": "PtSn", "space_group": "P6_3/mmc", "share_of_atoms": 0.167, "formation_energy_eV_per_atom": -0.607, "structure_is_from": "the Materials Project"}], "energy_above_that_mixture_meV_per_atom": 27}, "structure": {"cell": {"a": 3.921, "b": 7.227, "c": 11.705}, "sites": [["Ni", "2a", 0, 0, 0], ["Ni", "4i", 0, 0, 0.3322], ["Ni", "4j", 0.5, 0, 0.1709], ["Pt", "4h", 0, 0.2683, 0.5], ["Pt", "8l", 0, 0.242, 0.1696], ["Sn", "2d", 0.5, 0, 0.5]], "relaxed_in": "r²SCAN", "before_relaxation": {"source": "a calculated one from the Alexandria database", "space_group": "Immm", "cell": {"a": 3.929, "b": 7.369, "c": 11.752}, "sites": [["Ni", "2a", 0, 0, 0], ["Ni", "4i", 0, 0, 0.3315], ["Ni", "4j", 0.5, 0, 0.1698], ["Pt", "4h", 0, 0.2661, 0.5], ["Pt", "8l", 0, 0.2429, 0.1696], ["Sn", "2d", 0.5, 0, 0.5]]}}, "notes_on_the_results": {"notes": ["The relaxed crystal is itself among the listed phases, one from Alexandria."]}, "run_times": {"relaxation_and_ground_state": ["The learned potential PET-OMat, first guess at the structure, which DFT may not use (12 atoms): 8 s on 4 vCPUs (AMD EPYC).", "Our DFT code, r²SCAN single point, 13 runs: from 8 s (12 atoms, 189 k-points, light settings) to 5.8 min (24 atoms, 320 k-points, spin-polarised) on 4 vCPUs, summing to 29 min.", "Our DFT code, r²SCAN single point, 15 runs (spin-polarised): from 9 s (12 atoms, 288 k-points, light settings) to 69 s (24 atoms, 150 k-points, light settings) on 16 vCPUs, summing to 8.4 min.", "Our DFT code, r²SCAN single point, 3 runs (spin-polarised): from 4 s (24 atoms, 150 k-points, light settings) to 10 s (48 atoms, 160 k-points) on one H100 GPU, summing to 18 s.", "Our DFT code, r²SCAN relaxation, 4 runs (spin-polarised, 5 steps): from 40 s (12 atoms, 288 k-points) to 83 s (48 atoms, 56 k-points) on 16 vCPUs (AMD EPYC), summing to 4.1 min.", "Our DFT code, r²SCAN relaxation (12 atoms, 540 k-points, spin-polarised, 6 steps): 5 s on one H100 GPU.", "Our DFT code, r²SCAN single point with band energies (12 atoms, 640 k-points, bands at 233 k-points, spin-polarised): 3.0 min on 4 vCPUs (Intel Xeon 6975P-C).", "Our DFT code, r²SCAN single point with density of states (12 atoms, 128 k-points, 1,024-point k-mesh for the density of states, spin-polarised): 94 s on 4 vCPUs (Intel Xeon).", "Our DFT code, r²SCAN+SOC single point with density of states (12 atoms, 128 k-points, 1,024-point k-mesh for the density of states): 48 s on 16 vCPUs (AMD EPYC).", "Together these used 5.8 vCPU-hours and 23 s of an H100."]}}